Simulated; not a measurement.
{"title": "A matched pair for the selective deposition of Ru: Ru(EtCp)₂, with no inhibitor, on hydroxylated SiGe and on SiOCH", "precursor": "Ru(EtCp)₂ [bis(ethylcyclopentadienyl)ruthenium]", "co-reactant": "H₂ [hydrogen]", "series": ["Selective deposition: Ru(EtCp)₂ [bis(ethylcyclopentadienyl)ruthenium], with no inhibitor, on two surfaces. The first is each member in turn, and the second is methylated amorphous SiO₂ (a model of SiOCH), with 2.8 Si–CH₃ and 1.4 OH per nm²"], "method": "Plane-wave PAW DFT, on periodic slabs. Learned potentials quenched any glass and proposed the poses and paths, and r²SCAN+rVV10 refined the lowest, so it gives the structures, bond lengths and charges. The other functionals' energies are single points on those structures, with hybrids only where the slab has a gap. A lower pose or path may exist, and only a few sorts of first reaction were searched.", "known_errors": "Such calculations failed our test of whether they predict a measured selectivity. A kinetic rule, which we fixed beforehand, turned their energies into a call of growth on one surface, on the other, or with no selectivity. It was right for 22 of 50 published cases (44%), where always saying “no selectivity” is right for 25. Of the 25 selective cases it got 6 and had 3 backwards, and it called 9 of the other 25 selective. Where all the functionals agreed it was right for 19 of 38. On 24 further cases it got 11, as does that same guess. This tests the slabs, the energies and that rule together, and says nothing of any one energy's accuracy. The simpler comparisons of rates that are given here weren't tested themselves, and neither they nor the methods' agreement should be read as a forecast of whether or where a film grows. Each surface is one small, ideal patch, which is taken to stay as it is. A rate is that of the most reactive site that was found, however scarce, so a face with few such sites can seem as reactive as one with many. Steps, grain boundaries, dirt, later reactions, the precursor's decomposition in the gas and the growth of nuclei are left out, so a ratio of first steps' rates isn't a film's selectivity. This method's transition states missed our check against measurements: r²SCAN+rVV10 put 18 of 19, mostly of small molecules on silicon and metals, lower against the gas than experiments do, and was off by 0.38 eV on average (76% of their mean size, or 3.7 decades in a rate at 250 °C), and rev-vdW-DF2 by 0.30 eV (59%). A second check judged r²SCAN+rVV10's mean errors by pass marks that we fixed beforehand. Its measurements are mostly of small molecules, and its desorptions mostly of weakly bound ones, near 200 K. The 55 free-energy barriers to desorption from metals were 22% off, mostly too high, which passes, but is no better than guessing one value for all (rev-vdW-DF2 was 30% off, mostly too low, and misses). Without Au and Ag r²SCAN+rVV10's error is 32%, which would miss. The 31 on bare oxides and graphite were 18% off, which passes (rev-vdW-DF2 was 29% off, and misses). The 20 prefactors of desorption were 1.5 decades off, mostly too high, which only just passes, but is no better than guessing one value for all. The 16 free-energy barriers to a first reaction on metals were 26% off, mostly too low, which misses (rev-vdW-DF2 was 26% off, mostly too low, and misses). The 14 free-energy barriers to a layer's decomposition on metals were 51% off, mostly too high, which misses, and is no better than guessing one value for all (rev-vdW-DF2 was 50% off, and misses). The worst was four times too high, in a perfect layer that left its fragments no free site, and 3 more layers gave no value. The 10 chances that a precursor reacts at a collision were 4.2 decades off, too high in 8, which misses, and is no better than guessing one value for all (rev-vdW-DF2 was 4.0 decades off, too high in 8, and misses). About half of those references are our estimates from the dose that saturates a face, whereas the calculation is for its best site. The 12 chances that H₂ or CH₄ reacts at a collision with a metal were 1.6 decades off, too high in 12, which passes (rev-vdW-DF2 was 1.0 decades off, too high in 10, and passes). The 43 full layers' densities were 27% off, which misses. On metals the outcome was right for 42 of 43 molecules that react on heating, and 18 of 27 that leave whole, which misses. Another 5 of its slowest cases hadn't ended. No rate was checked for a precursor of Mo, Ru or Hf, on a native oxide, or for any precursor on a layer. The SiOCH slab may not be in its lowest form. ", "definitions": "Energies are electronic ones, in eV, with no zero-point term. A binding energy, a top and a reaction energy count from the surface and the molecule apart, and are negative where they lie lower. A reaction's top is its highest saddle, or what stands in for one, and its products may lie higher still. Its barrier is that top above the whole molecule's bound state, as it's given. No barrier was searched between that state and the gas or a path's start, so the desorption barrier is taken as the binding's size. A reaction's values are those of the site where its path was followed, and its product may lie lower at another. A table of the fastest reaction's rates takes each method's own fastest at each temperature. A star marks what is bound to the surface, and ·H a molecule or ligand that has taken up a hydrogen.", "rates": {"about": "Rates are by transition-state theory, from each named method's energies on r²SCAN+rVV10's structures, with a value for each temperature. The spread is the range of the methods' logarithms. rev-vdW-DF2 and optB88-vdW are close kin, so their agreement shows little. Gases are ideal, with their translation, rigid rotation, symmetry number and spin. Calculated vibrations are r²SCAN+rVV10's harmonic ones, of the whole molecule and of the surface's light atoms that it engages. A small imaginary one counts as real, and any under 50 cm⁻¹ is raised to that. Estimated vibrations come from a rule of ours, which turns a gas's rigid motions into soft vibrations and is fitted to calculated ones, so their prefactors are only typical ones. On 919 calculated states, most of them outside that fit, it misses the free energy's thermal part by 12% on average (about 13-fold in a rate at 280 °C), and by far more with bulky ligands, so it's shifted to match a like calculated state where there is one. Every site is taken to cover 0.2 nm², to match the calculated one, to ignore its neighbours and to trap each molecule that strikes it while it's empty. Desorption follows from that by detailed balance. “At once” marks a constant over kT/h, about 10¹³ s⁻¹, where this theory fails and no spread is given. A reaction's rate is how fast an unreacted site is converted for good, if that were its only reaction. A product can fall back until its by-product leaves, or until a further step uses it up, which is assumed to take a second. Only the time that a site spends unreacted is counted, so a rate can exceed that step's. The rate includes the wait for a molecule, so it can't exceed the collisions, and methods that all reach that limit may still differ on the barrier. Tunnelling, other conformers and a weakly bound molecule's free gliding are left out, so the spread isn't the whole error. These are single steps on an ideal face, and not rates of growth.", "celsius": [150, 250, 350], "pressures_Pa": {"precursor": 10, "co-reactant": 100}}, "surfaces": {"hydroxylated SiGe": {"is": "Si₀.₅Ge₀.₅(100), with OH on each dimer's Si and H on its Ge, on alternate sides of the row", "note": "The alloy is one random arrangement, with each layer half Ge and every dimer Si–Ge, whereas Ge gathers at a real face.", "slab's_band_edges_from_the_vacuum_eV": {"r²SCAN+rVV10": {"highest_filled": -4.72, "lowest_empty": -3.24}, "HSE06-D3(BJ)": {"highest_filled": -4.98, "lowest_empty": -3.09}}}, "SiOCH": {"is": "methylated amorphous SiO₂ (a model of SiOCH), with 2.8 Si–CH₃ and 1.4 OH per nm²", "note": "This is one patch of 1.5 nm² of one glass, whose sites differ from each other and from other patches'. It has strained small rings, and hollows about 5 Å deep. Its methyls are all on top, where a real low-k film also has them inside, and often pores.", "slab's_band_edges_from_the_vacuum_eV": {"r²SCAN+rVV10": {"highest_filled": -7.73, "lowest_empty": -1.43}, "HSE06-D3(BJ)": {"highest_filled": -8.57, "lowest_empty": -1.24}}}}, "precursor_on_the_clean_surfaces": {"hydroxylated SiGe": {"cell": "1.22 nm², 84 atoms before the gas, 2×2 k-points and 540 eV", "whole_molecule": {"held_by": "no bond or hydrogen bond, going by distances", "shortest_distances_Å": {"its C to the face's H": 2.09}, "binding_energy_eV": {"r²SCAN+rVV10": -0.99, "rev-vdW-DF2": -0.9, "optB88-vdW": -1.15, "HSE06-D3(BJ)": -1.07, "ωB97M-V": -1.05, "spread": "0.25 eV (25%)"}, "vibrations": "calculated", "desorption": {"log10_prefactor_per_second_at_250_C": 17.5, "log10_rate_constant_per_second": {"r²SCAN+rVV10": [7.0, 9.0, 10.4], "rev-vdW-DF2": [8.1, 9.9, 11.1], "optB88-vdW": [5.2, 7.6, 9.1], "HSE06-D3(BJ)": [6.0, 8.2, 9.7], "ωB97M-V": [6.3, 8.5, 9.9], "spread": [2.9, 2.3, 2.0]}}}, "fastest_reaction_by_r²SCAN+rVV10_at_250_C": {"equation": "O–H* + Ru(EtCp)₂ → O–Ru(EtCp)* + EtCpH", "doubts": ["Its rate, and any one energy for its whole equation, let the by-product leave as the product takes its settled form, which has more bonds to the face. No barrier to that was searched for, so the rate is an upper limit."], "sort": "exchange of its EtCp with the face's O–H", "lengths_at_its_top_Å": {"O–H, parting": 1.75, "H–C, forming": 1.14, "Ru–O, forming": 2.85}, "barrier_eV": {"r²SCAN+rVV10": 2.05, "rev-vdW-DF2": 1.95, "optB88-vdW": 1.87, "HSE06-D3(BJ)": 2.27, "spread": "0.40 eV (20%)"}, "top_eV": {"r²SCAN+rVV10": 1.05, "rev-vdW-DF2": 1.05, "optB88-vdW": 0.73, "HSE06-D3(BJ)": 1.19, "spread": "0.46 eV (44%)"}, "reaction_energy_with_the_by_product_in_the_gas_eV": {"r²SCAN+rVV10": 1.43, "rev-vdW-DF2": 1.35, "optB88-vdW": 1.17, "HSE06-D3(BJ)": 1.53, "spread": "0.36 eV (25%)"}, "vibrations": "calculated", "log10_prefactor_per_second_at_250_C": 11.6}, "log10_rate_of_the_fastest_reaction_per_site_per_second": {"r²SCAN+rVV10": [-14.9, -12.4, -10.7], "rev-vdW-DF2": [-14.4, -11.8, -10.0], "optB88-vdW": [-11.1, -9.3, -7.8], "HSE06-D3(BJ)": [-15.7, -12.9, -10.9], "spread": [4.6, 3.6, 3.1]}, "other_reactions": [{"equation": "Ge–H* + Ru(EtCp)₂ → Ge–Ru(EtCp)* + EtCpH", "doubts": ["Some of these results are doubtful; see the notes after them."], "r²SCAN+rVV10": {"top_eV": 1.1, "reaction_energy_with_the_by_product_in_the_gas_eV": 1.57}, "notes_on_the_results": {"doubts": ["On its path the molecule comes near its periodic image, so the values include that contact.", "A path with a saddle 0.16 eV lower was passed over, for its poorer product or its other stages."]}}, {"equation": "Ru(EtCp)₂ → Ru(EtCp)* + EtCp*, with further changes of bonds, opening one of the face's Si–Ge bonds", "doubts": ["Some of these results are doubtful; see the notes after them."], "r²SCAN+rVV10": {"top_eV": 2.42, "reaction_energy_eV": 0.93}, "notes_on_the_results": {"doubts": ["Its saddle is that of one stage of the reaction, and wasn't joined to the reactants and the product, so a higher one may lie on the way.", "Bonds other than its own changed too, and the energies include that.", "On its path the molecule comes near its periodic image, so the values include that contact."]}}]}, "SiOCH": {"cell": "1.45 nm², 109 atoms before the gas, 1×1 k-points and 540 eV", "whole_molecule": {"held_by": "no bond or hydrogen bond, going by distances", "shortest_distances_Å": {"its C to the face's H": 2.1}, "bader_charge_of_the_bound_molecule_e": 0.03, "binding_energy_eV": {"r²SCAN+rVV10": -0.84, "rev-vdW-DF2": -0.77, "optB88-vdW": -1.1, "HSE06-D3(BJ)": -0.97, "ωB97M-V": -0.9, "spread": "0.33 eV (39%)"}, "vibrations": "calculated", "desorption": {"log10_prefactor_per_second_at_250_C": 17.3, "log10_rate_constant_per_second": {"r²SCAN+rVV10": [8.6, 10.3, 11.4], "rev-vdW-DF2": [9.3, 10.9, 11.9], "optB88-vdW": [5.5, 7.8, 9.3], "HSE06-D3(BJ)": [7.0, 9.0, 10.3], "ωB97M-V": [7.8, 9.6, 10.8], "spread": [3.8, 3.1, 2.6]}}}, "fastest_reaction_by_r²SCAN+rVV10_at_250_C": {"equation": "O–H* + Ru(EtCp)₂ → O–Ru(EtCp)* + EtCpH", "doubts": ["Some of these results are doubtful; see the notes after them."], "sort": "exchange of its EtCp with the face's O–H", "lengths_at_its_top_Å": {"O–H, parting": 1.24, "H–C, forming": 1.35, "Ru–O, forming": 2.17}, "barrier_eV": {"r²SCAN+rVV10": 2.02, "rev-vdW-DF2": 1.98, "optB88-vdW": 1.91, "HSE06-D3(BJ)": 2.21, "ωB97M-V": 2.35, "spread": "0.44 eV (22%)"}, "top_eV": {"r²SCAN+rVV10": 1.18, "rev-vdW-DF2": 1.2, "optB88-vdW": 0.81, "HSE06-D3(BJ)": 1.24, "ωB97M-V": 1.44, "spread": "0.63 eV (53%)"}, "reaction_energy_with_the_by_product_in_the_gas_eV": {"r²SCAN+rVV10": 1.98, "rev-vdW-DF2": 1.89, "optB88-vdW": 1.57, "HSE06-D3(BJ)": 1.96, "ωB97M-V": 2.02, "spread": "0.45 eV (23%)"}, "desorption_barrier_of_the_by_product_eV": {"r²SCAN+rVV10": 1.73, "rev-vdW-DF2": 1.62, "optB88-vdW": 1.71, "HSE06-D3(BJ)": 1.57, "ωB97M-V": 1.57, "spread": "0.16 eV (9%)"}, "vibrations": "calculated", "log10_prefactor_per_second_at_250_C": 12.2, "notes_on_the_results": {"doubts": ["A stretch of its way has no located saddle, and a higher one may lie there."]}}, "log10_rate_of_the_fastest_reaction_per_site_per_second": {"r²SCAN+rVV10": [-18.6, -14.5, -11.5], "rev-vdW-DF2": [-17.8, -13.6, -10.9], "optB88-vdW": [-13.9, -10.6, -8.3], "HSE06-D3(BJ)": [-18.7, -14.3, -11.4], "ωB97M-V": [-19.5, -15.1, -12.5], "spread": [5.6, 4.5, 4.2]}}}, "co_reactant_on_what_the_precursor_leaves_at_250_C": {"SiOCH": {"the_fragment": "It's the product of O–H* + Ru(EtCp)₂ → O–Ru(EtCp)* + EtCpH. The fragment is taken as given. By r²SCAN+rVV10 at 250 °C and 10 Pa it forms at 10^-14.5 s⁻¹ for each site. That first reaction has doubts of its own. An atom that is called the face's may be the fragment's.", "cell": "1.45 nm², 125 atoms before the gas, 1×1 k-points and 540 eV", "whole_molecule": {"held_by": "2 bonds between its H and the face's Ru", "shortest_distances_Å": {"its H to the face's Ru": 1.72}, "its_most_stretched_bond": "H–H, by 15%", "bader_charge_of_the_bound_molecule_e": -0.03, "binding_energy_eV": {"r²SCAN+rVV10": -0.53, "rev-vdW-DF2": -0.43, "optB88-vdW": -0.41, "HSE06-D3(BJ)": -0.53, "ωB97M-V": -0.49, "spread": "0.12 eV (23%)"}, "vibrations": "calculated", "desorption": {"log10_prefactor_per_second_at_250_C": 15.3, "log10_rate_constant_per_second": {"r²SCAN+rVV10": [10.1, 11.1, 11.8], "rev-vdW-DF2": [11.3, 12.1, 12.6], "optB88-vdW": [11.5, 12.2, 12.7], "HSE06-D3(BJ)": [10.1, 11.1, 11.8], "ωB97M-V": [10.6, 11.5, 12.1], "spread": [1.4, 1.1, 0.9]}}}, "fastest_reaction_by_r²SCAN+rVV10_at_250_C": {"equation": "Ru(EtCp)* + H₂ → RuH* + EtCpH", "doubts": ["Some of these results are doubtful; see the notes after them."], "sort": "transfer of its hydrogen to the fragment's EtCp", "lengths_at_its_top_Å": {"H–H, parting": 2.02, "H–C, forming": 1.5, "Ru–H, forming": 1.54}, "reaction_energy_with_the_by_product_in_the_gas_eV": {"r²SCAN+rVV10": 3.14, "rev-vdW-DF2": 3.48, "optB88-vdW": 3.49, "HSE06-D3(BJ)": 3.05, "ωB97M-V": 3.08, "spread": "0.44 eV (14%)"}, "the_same_with_the_product_settled_to_a_lower_form_which_the_rates_do_not_use_eV": {"r²SCAN+rVV10": 3.03, "rev-vdW-DF2": 3.35, "optB88-vdW": 3.36, "HSE06-D3(BJ)": 2.93, "ωB97M-V": 2.91, "spread": "0.45 eV (15%)"}, "desorption_barrier_of_the_by_product_eV": {"r²SCAN+rVV10": 3.23, "rev-vdW-DF2": 3.51, "optB88-vdW": 3.51, "HSE06-D3(BJ)": 3.06, "ωB97M-V": 2.91, "spread": "0.60 eV (19%)"}, "vibrations": "calculated", "log10_prefactor_per_second_at_250_C": 13.3, "notes_on_the_results": {"doubts": ["By r²SCAN+rVV10 at 250 °C its product mostly falls back, so its rate rests on the assumed further step, and would be higher if that is quicker.", "Another proposed path, which might be lower, came to nothing in DFT.", "The total spin changes on its way, and that crossing wasn't calculated."]}}, "other_reactions": [{"equation": "Ru(EtCp)* + H₂ → RuH(EtCp)* + H*, with that H on an atom that held the fragment", "doubts": ["Some of these results are doubtful; see the notes after them."], "r²SCAN+rVV10": {"reaction_energy_eV": 0.22}, "notes_on_the_results": {"doubts": ["At 250 °C its product mostly falls back.", "Its reaction energy is that of a lower form of the product, to which no way was calculated."]}}]}}, "comparison": {"about": "These are calculated steps on ideal slabs, and no forecast of whether or where a film grows, even where the methods agree. A rule that we built on such steps called 22 of 50 published cases of selective deposition rightly (44%), where always saying “no selectivity” gets 25. What follows comes from the same states as the rates above. The precursor's uptake is how often an empty site gains it for at least a second. Where the bound molecule stays that long, every collision is assumed to count, less any that a calculated saddle before that state turns back. Otherwise it's the collisions times the chance of its likeliest reaction that leaves its central atom there. It has a range where a product can fall back or carry that atom off, or where the whole molecule, if it ignored its neighbours, would fill most sites but leaves within a second, as the further step that uses that state up takes a second or no time. Where r²SCAN+rVV10 has a by-product leave within that second, its calculated exit is the further step, and gives no range.", "log10_of_the_precursor's_uptake_on_hydroxylated SiGe_over_that_on_SiOCH": {"r²SCAN+rVV10": ["-0.2 to 3.7", 2.1, 0.8], "rev-vdW-DF2": ["0.4 to 3.4", 1.9, 0.9], "optB88-vdW": ["-0.8 to 2.9", 1.3, 0.5], "HSE06-D3(BJ)": ["-0.4 to 2.9", 1.4, 0.5], "spread": [1.2, 0.8, 0.4]}, "at_250_C": "By r²SCAN+rVV10, on hydroxylated SiGe the precursor is taken up by reacting (O–H* + Ru(EtCp)₂ → O–Ru(EtCp)* + EtCpH), at under 10^-10 s⁻¹. On hydroxylated SiGe part of that reaction's way has no calculated top, so the rate may be too high. On SiOCH the precursor is taken up by reacting (O–H* + Ru(EtCp)₂ → O–Ru(EtCp)* + EtCpH), at under 10^-10 s⁻¹. On SiOCH part of that reaction's way has no calculated top, so the rate may be too high. Its calculated uptake is at least tenfold faster on hydroxylated SiGe by all 4 methods. It's under 10^-4 s⁻¹ on both by all 4 methods."}, "run_times": {"about": "Measured hours of all the calculations that this pair draws on, most of which other records share. A card is a GPU.", "programs": ["dft", "dft", "PET-MAD-S 1.6.0", "dft-python", "simple-dftd3 1.7"], "r²SCAN+rVV10": {"core_hours": 746.18, "card_hours": 0.04}, "rev-vdW-DF2": {"core_hours": 18.89}, "optB88-vdW": {"core_hours": 26.26}, "HSE06-D3(BJ)": {"core_hours": 83.62, "card_hours": 0.12}, "ωB97M-V": {"core_hours": 102.64, "card_hours": 0.28}, "searches, and other runs": {"core_hours": 237.51, "card_hours": 0.24}}}